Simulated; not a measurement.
{"formula": "BaMg2Pd2Ga2", "space_group": "R-3m", "property": "Bader charges", "method": {"name": "r²SCAN, with Bader's analysis of the density", "program": "our DFT code", "known_error": "In our tests on over 100 crystals, our DFT code's and VASP's mean charges of an element differed by 0.01 e in the median, and by about 0.3 e at most, in perchlorates, where our DFT code's match a calculation with all the electrons."}, "notes": ["A Bader charge is not an oxidation state: in a salt it's usually smaller, and in an alloy it also counts how the atoms share the space.", "Our own script averages the atoms' charges, and gives any maximum of the density on a bond between two like atoms of a non-metal or metalloid to those atoms.", "Electrons between the atoms, as in an electride, count as an atom's unless the density has a maximum there."], "caution": "The crystal's structure or ground state is in some doubt; see the notes after the results.", "structure": {"cell": {"a": 4.43, "c": 26.748}, "sites": [["Ba", "3a", 0, 0, 0], ["Mg", "6c", 0, 0, 0.1388], ["Pd", "6c", 0, 0, 0.4442], ["Ga", "6c", 0, 0, 0.2455]], "relaxed_in": "r²SCAN", "starting_structure": "a calculated one from the Alexandria database"}, "values": {"mean_charges_e": {"Ba": 1.22, "Mg": 1.54, "Pd": -1.51, "Ga": -0.63}, "mean_basin_volumes_Å3": {"Ba": 30.2, "Mg": 6.2, "Pd": 28.8, "Ga": 25.7}}, "ground_state": {"method": "r²SCAN", "program": "our DFT code", "energy_above_hull_meV_per_atom": 105, "magnetic_order": "ferromagnetic", "kind_of_order_is_decided_in_this_method": false}, "notes_on_the_results": {"notes": ["The remaining notes are on the crystal's structure and ground state.", "The magnetic order is undecided, since no order with opposed spins was tried. DFT often gives a metal weak moments that the real one lacks, so this one's may not be real."]}, "run_times": {"this_property": ["Our DFT code, r²SCAN single point with Bader charges (7 atoms, 722 k-points, spin-polarised): 18 s on 16 vCPUs (AMD EPYC)."]}}